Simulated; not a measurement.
{"formula": "RaCu2O4", "space_group": "I4_1/a", "property": "spin–orbit splittings at the band edges", "method": {"name": "r²SCAN with spin–orbit coupling", "program": "dft", "known_error": "In our tests on 11 semiconductors with no atom heavier than tellurium, r²SCAN's split-off energies were typically 5% under the measured ones (in Carrier and Wei, arXiv:cond-mat/0403409), while its gaps are usually too narrow, and its spin splittings have had only one test against measurement (Sakano et al., arXiv:1205.3005)."}, "notes": ["The bands, and so the gap, were made self-consistent with spin–orbit coupling, with no atom moved.", "The crystal has an inversion, which with time reversal keeps every level twofold, so no band's spins are split.", "Coordinates of k are in the reciprocal axes of the conventional cell.", "The remaining notes are on the crystal's structure and ground state.", "Nearly all the compounds of Ra from which the hull is built are copies of like elements' compounds, so a missing competing phase is likelier than usual.", "In our tests on oxides and fluorides of Cu or Ag that is beyond divalent, the gap in r²SCAN was typically 45 to 65% narrower than HSE06's, which may itself be too wide."], "structure": {"origin_choice": 2, "cell": {"a": 6.422, "c": 9.45}, "sites": [["Ra", "4a", 0, 0.25, 0.125], ["Cu", "8d", 0, 0, 0.5], ["O", "16f", 0.1496, 0.013, 0.6654]], "relaxed_in": "r²SCAN", "starting_structure": "a guess, made by putting other elements into another crystal's structure, with its cell estimated from like compounds, by learned potentials and a fit to DFT's volumes"}, "values": {"r²SCAN_gap_without_the_coupling_eV": 0.93, "r²SCAN_gap_with_the_coupling_eV": 0.9, "valence_top_at": "Γ", "conduction_bottom_at": "near k = (0.49, 0.24, 0.19)", "valence_spin_splitting_meV": 0, "valence_spin_splitting_coefficient_α_eV_Å": 0, "conduction_spin_splitting_meV": 0, "conduction_spin_splitting_coefficient_α_eV_Å": 0}, "ground_state": {"method": "r²SCAN", "program": "dft", "energy_above_hull_meV_per_atom": 0, "magnetic_order": "none"}, "notes_on_the_results": {"notes": ["Without the coupling, neither edge is a threefold level that lies clear of the other bands, so no split-off energy is given."]}, "run_times": {"this_property": ["r²SCAN+SOC single point with band energies (14 atoms, 75 k-points, with a search for the band edges over many further k-points): 6.7 min on 16 vCPUs (Intel Xeon)."]}}